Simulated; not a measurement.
{"formula": "ZnAlON", "space_group": "Pmc2_1", "property": "electric field gradients and quadrupole couplings", "method": {"name": "r²SCAN", "program": "dft", "known_error": "In our tests on 74 crystals, 83 quadrupole couplings of various elements lay typically 10% from the measured ones, and within 25% four times in five, though small ones can be far off."}, "notes": ["The gradients are for atoms at rest. Vzz is the tensor's principal value of largest size. A coupling is the size of eQVzz/h, for the isotope's tabulated quadrupole moment Q (Stone, IAEA, INDC(NDS)-0833, 2021).", "The remaining notes are on the crystal's structure and ground state.", "The gap of an oxide of Zn, Cd, In or tetravalent Sn in r²SCAN is often half the real one."], "caution": "Some of these results are doubtful; see the notes after them.", "values": {"sites": {"Zn": {"Vzz_1e21_V_per_m2": -9.32, "asymmetry": 0.95, "isotope": "67Zn", "quadrupole_coupling_size_MHz": 27.5, "highest_NQR_line_MHz": 7.33}, "Al": {"Vzz_1e21_V_per_m2": -3.31, "asymmetry": 0.09, "Vzz_axis": "at 33° to its shortest bond (to N)", "isotope": "27Al", "quadrupole_coupling_size_MHz": 11.7, "highest_NQR_line_MHz": 3.51}, "O": {"Vzz_1e21_V_per_m2": 1.81, "asymmetry": 0.51, "isotope": "17O", "quadrupole_coupling_size_MHz": 1.12, "highest_NQR_line_MHz": 0.32}, "N": {"Vzz_1e21_V_per_m2": 1.26, "asymmetry": 0.51, "isotope": "14N", "quadrupole_coupling_size_MHz": 0.621, "highest_NQR_line_MHz": 0.545}}}, "structure": {"cell": {"a": 3.161, "b": 5.446, "c": 5.157}, "sites": [["Zn", "2a", 0, 0.1806, 0], ["Al", "2b", 0.5, 0.3437, 0.4848], ["O", "2a", 0, 0.1888, 0.5871], ["N", "2b", 0.5, 0.347, 0.1282]], "relaxed_in": "r²SCAN", "starting_structure": "a calculated one from the Open Quantum Materials Database"}, "ground_state": {"method": "r²SCAN", "program": "dft", "energy_above_hull_meV_per_atom": 59, "magnetic_order": "none"}, "notes_on_the_results": {"notes": ["Among the atoms of Al, Vzz lies along 2 different directions.", "By Löwdin's projections, Al's p orbital along the axis of Vzz holds 0.50 electrons, and the two across it 0.44 each on average. These counts move charge from anions to cations, so they compare only between sites with like neighbours, and to about 0.03 electron. In our tests an imbalance of under 0.2 electron followed the gradient poorly.", "Where the asymmetry is near 1, Vzz's sign and axis say little.", "The remaining notes are on the crystal's structure and ground state.", "The crystal lies 59 meV per atom above another structure of this formula, one from OQMD in space group Pmc2_1 too but with its atoms arranged differently."]}, "run_times": {"this_property": ["r²SCAN single point with electric field gradients (8 atoms, 400 k-points): 11 s on 4 vCPUs (AMD EPYC).", "r²SCAN single point (8 atoms, 400 k-points): 13 s on 4 vCPUs (AMD EPYC).", "Together these used 96 vCPU-seconds."]}}